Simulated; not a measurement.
{"formula": "NiGaCr4Se8", "space_group": "F-43m", "property": "infrared spectrum", "method": {"name": "r²SCAN, from the harmonic vibrations at Γ and the Born charges, with those charges from Berry phases, and with the electronic permittivity in PBEsol+U (U = 2.8 eV on Cr and 6.2 eV on Ni)", "program": "dft", "known_error": "In our tests of r²SCAN on 200 measured infrared and Raman lines of 41 crystals, half of the frequencies were within 1.6% and nine in ten within 7%, soft ones worst, but no intensity was compared with a measurement; none of those tests was on a magnet."}, "notes": ["By symmetry, the optical modes are 3A1 + 3E, seen in Raman spectra alone; 7T2, seen in both Raman and infrared spectra; and 3T1, seen in neither.", "Only a few kinds of bond are examined in naming a mode's motion, so it may also stretch others.", "The magnetic order has less symmetry than the atoms, and the modes are averaged over its domains, so any splitting that it causes is left out.", "The lines are at their harmonic, transverse frequencies. Stability away from Γ wasn't calculated. Intensities are areas, averaged over directions and for a mole of the formula as it's written. A relative one has the largest as 100, and is null where symmetry forbids the line. Only the main shares of the kinetic energy are given.", "The remaining notes are on the crystal's structure and ground state.", "r²SCAN's large moments can open a gap in a chalcogenide or pnictide of Fe, Co or Ni that is really a metal, as FeSe is, though a real gap may also be over twice as wide.", "r²SCAN can choose the wrong magnetic order, or give one to a crystal that really has none."], "caution": "The crystal's structure or ground state is in some doubt; see the notes after the results.", "values": {"infrared_active_lines": 7, "strongest_line_cm-1": null}, "structure": {"cell": {"a": 10.452}, "sites": [["Ni", "4a", 0, 0, 0], ["Ga", "4c", 0.25, 0.25, 0.25], ["Cr", "16e", 0.6301, 0.6301, 0.6301], ["Se", "16e", 0.3843, 0.3843, 0.3843], ["Se", "16e", 0.8699, 0.8699, 0.8699]], "relaxed_in": "r²SCAN", "starting_structure": "a guess, made by putting other elements into another crystal's structure, and relaxing or resizing it with learned potentials"}, "ground_state": {"method": "r²SCAN", "program": "dft", "energy_above_hull_meV_per_atom": 1, "magnetic_order": "antiferromagnetic"}, "notes_on_the_results": {"notes": ["HSE06 gave no electronic permittivity. One of its runs stopped before its end. So PBEsol stood in for HSE06, with a U of 2.8 eV on Cr and 6.2 eV on Ni. In our tests PBEsol+U's value was 8 to 34% above HSE06's in seven magnets, and 81% in one with a narrow gap, so it doesn't compare well with another crystal's in HSE06. The response to a field didn't converge with the k-points of our usual mesh, and a run on a finer one gave no result. The DFT code puts the error of ε∞ at 1.9. So the spectrum's numbers are only as calculated, and none but the number of lines counts as a value.", "The Born charges, as means over directions and each element's atoms, are −0.08 for Ni, 3.04 for Ga, 1.78 for Cr and −1.26 for Se. A line's dipole needn't follow from the mean Born charges, since their principal values run from 1.22 to 2.91 for Cr and from −2.53 to 0.05 for Se. A flat surface's strongest phonon polariton, at which the permittivity is −1, lies at 276 cm⁻¹.", "The remaining notes are on the crystal's structure and ground state.", "In its magnetic order, a distortion strains the crystal by up to 1.8% and shifts atoms by up to 0.07 Å, which is averaged out in the structure that is given."]}, "run_times": {"this_property": ["r²SCAN finite-difference Γ-point phonons with their ground state (28 atoms, 64 k-points, spin-polarised): 44 min on 16 vCPUs (Intel Xeon).", "r²SCAN single point with Berry-phase polarisation, 17 runs (28 atoms, 100 k-points, spin-polarised): 41 s to 4.9 min each on 16 vCPUs, summing to 48 min.", "HSE06 single point (28 atoms, 3×3×3 k-mesh, spin-polarised): 80 s on 16 vCPUs (AMD EPYC).", "HSE06 DFPT permittivity and Born charges with their ground state, unfinished (28 atoms, 3×3×3 k-mesh, spin-polarised): 10 h on 32 vCPUs (Intel Xeon).", "PBEsol+U single point, 7 runs (28 atoms, spin-polarised): from 29 s to 83 s (both of those: 3×3×3 k-mesh) on 4 vCPUs, summing to 6.5 min.", "PBEsol+U search for the lowest filling of the orbitals (28 atoms, 4 k-points, spin-polarised, light settings): 77 s on 16 vCPUs (AMD EPYC).", "PBEsol+U single point with band energies, 2 runs (28 atoms, 64 k-points, spin-polarised): 65 s (bands at 43 k-points) and 80 s (bands at 13 k-points) on 16 vCPUs (Intel Xeon).", "PBEsol+U DFPT permittivity and Born charges with their ground state (28 atoms, 64 k-points, 240-point k-mesh for the field's response in a reduced basis, spin-polarised): 62 min on 32 vCPUs (Intel Xeon).", "PBEsol+U DFPT permittivity and Born charges with their ground state, out of memory (28 atoms, 256 k-points, spin-polarised): 49 s on 32 vCPUs (Intel Xeon).", "Together these used 380 vCPU-hours."]}}